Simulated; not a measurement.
{"formula": "Be2SnGeAs4", "space_group": "I-4", "property": "point defect", "of": {"defect": "Al on Ge's site"}, "method": {"name": "HSE06 supercell at one k-point, with the atoms held where r²SCAN left them after a search in PBEsol, and corrected for its size", "program": "VASP 6.6.1, with our DFT code for the band gap and the permittivities, and pydefect 0.10.1 for the correction", "known_error": "Only two deep acceptors' levels were checked, which were 0.06 and 0.13 eV deeper than measured."}, "notes": ["Charges from +1 to −1 were calculated, in a supercell of 48 atoms whose images lie 10.3 Å apart. There, at one mean-value k-point, away from Γ, VASP relaxed six defect structures with PBEsol, and then, with r²SCAN, the best at each charge that the defect held. A relaxation stops, often at its first step in the second functional, once it is predicted to gain under 4 meV more in the first or 8 meV in the second, and that gain is counted. One that runs out of steps may have up to 50 meV left. The size correction (after Kumagai and Oba) uses a static permittivity of 12.8 to 12.9 by axis.", "Only the nearest neighbours are listed, so longer bonds may be left out.", "A shallow level's depth isn't the hybrid's own, since the model takes its mass and permittivity from the study in r²SCAN.", "The remaining notes are on the crystal's structure and ground state.", "With spin–orbit coupling a gap in r²SCAN is usually too narrow, so it needn't be nearer the real one than the gap without."], "values": {"host_band_gap_eV": 1.3, "stable_charges": [0, -1], "transition_levels": [{"charges": "0/-1", "above_valence_band_eV": 0.03, "below_conduction_band_eV": 1.28, "kind": "shallow acceptor"}]}, "structure": {"cell": {"a": 5.509, "c": 11.079}, "sites": [["Be", "2a", 0, 0, 0], ["Be", "2c", 0, 0.5, 0.25], ["Sn", "2b", 0, 0, 0.5], ["Ge", "2d", 0, 0.5, 0.75], ["As", "8g", 0.21, 0.2363, 0.1298]], "relaxed_in": "r²SCAN", "starting_structure": "a calculated one from the Open Quantum Materials Database"}, "ground_state": {"method": "r²SCAN", "program": "our DFT code", "energy_above_hull_meV_per_atom": 11, "magnetic_order": "none"}, "notes_on_the_results": {"notes": ["VASP then ran HSE06 on two of the defect's structures and on the perfect cell, with the atoms held. Those are the states that were stable in r²SCAN or might become so, and the hybrid hasn't tested any other charge. The valence-band top is the perfect cell's highest level, moved by r²SCAN's step from its k-point to the true top, and the gap of 1.3 eV is HSE06's by our DFT code. These values leave out spin–orbit coupling, which narrows the ground state's gap by 0.10 eV.", "As the Fermi level rises through the gap, the defect's charge goes from 0 to −1. (0/−1) is shallow: no deeper state of its hole was found, and a hydrogen-like model with a calculated band mass of 0.36 free-electron masses binds it by roughly 0.029 eV. No positive state was found to be stable in the gap.", "Counting from the valence-band top, the study from r²SCAN's energies, in the same gap, has (0/−1) shallow, about 0.029 eV from the valence-band top by a hydrogen-like model.", "At a charge of −1, it has 4 As at 2.45 Å, where Ge had 4 As at 2.45 Å.", "The remaining notes are on the crystal's structure and ground state.", "At its size, the gap in r²SCAN is typically 20 to 40% too narrow, by our tests, and can be under half the real one."]}, "run_times": {"this_property": ["Our DFT code, r²SCAN single point (8 atoms, 4×4×4 k-mesh): 7 s on 4 vCPUs (AMD EPYC).", "Our DFT code, HSE06 single point with band energies (8 atoms, 5×5×5 k-mesh, bands at 2 k-points): 60 s on 16 vCPUs (AMD EPYC).", "Our DFT code, r²SCAN single point with band energies (8 atoms, 128 k-points, bands at 4 k-points): 23 s on 4 vCPUs (Intel Xeon).", "Our DFT code, r²SCAN DFPT Γ-point phonons, permittivity and Born charges with their ground state (8 atoms, 128 k-points, 432-point k-mesh for the density and further k-points of its own for the field's response): 59 s on 16 vCPUs (AMD EPYC).", "pydefect, finite-size charge corrections, 6 runs: 2 to 3 s each on 4 vCPUs, summing to 14 s.", "Its runs, timed or not, include those on the perfect crystal, and the semilocal search for the defect's structures."]}}